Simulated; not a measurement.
{"formula": "C5H12BaCl2O11P2", "space_group": "C2/m", "property": "Bader charges", "method": {"name": "r²SCAN+rVV10, with Bader's analysis of the density", "program": "our DFT code", "known_error": "In our tests on over 100 crystals, our DFT code's and VASP's mean charges of an element differed by 0.01 e in the median, and by about 0.3 e at most, in perchlorates, where our DFT code's match a calculation with all the electrons."}, "notes": ["Sites are numbered by element in the order of the structure's list, and are given only where an element's atoms differ by 0.05 e or more.", "A Bader charge is not an oxidation state: in a salt it's usually smaller, and in an alloy it also counts how the atoms share the space.", "Our own script averages the atoms' charges, and gives any maximum of the density on a bond between two like atoms of a non-metal or metalloid to those atoms.", "The remaining notes are on the crystal's structure and ground state.", "The gap in r²SCAN+rVV10 is typically 20 to 30% too narrow, by our tests."], "values": {"mean_charges_e": {"Ba": 1.73, "H": 0.35, "C": 0.47, "P": 3.63, "O": -1.37, "Cl": -0.21}, "charges_of_unlike_sites_e": {"H1": 0.05, "H2": 0.07, "H3": 0.63, "H4": 0.62, "H5": 0.09, "H6": 0.63, "H7": 0.08, "C1": -0.04, "C2": -0.05, "C3": 1.61, "C4": 1.63, "C5": -0.82, "O1": -1.26, "O2": -1.22, "O3": -1.25, "O4": -1.37, "O5": -1.37, "O6": -1.52, "O7": -1.25, "O8": -1.54}, "mean_basin_volumes_Å3": {"Ba": 23.5, "H": 4.2, "C": 8.5, "P": 3.5, "O": 16.8, "Cl": 28.2}}, "structure": {"cell": {"a": 15.695, "b": 7.509, "c": 14.312, "beta": 118.8}, "sites": [["Ba", "4i", 0.2094, 0, 0.4446], ["H", "4i", 0.1536, 0, 0.0195], ["H", "4i", 0.294, 0, 0.9522], ["H", "8j", 0.0193, 0.1038, 0.6896], ["H", "8j", 0.066, 0.3004, 0.457], ["H", "8j", 0.1056, 0.117, 0.0932], ["H", "8j", 0.1155, 0.2646, 0.5788], ["H", "8j", 0.1826, 0.1165, 0.8714], ["C", "4i", 0.1461, 0, 0.0911], ["C", "4i", 0.2266, 0, 0.8771], ["C", "4i", 0.2433, 0, 0.7829], ["C", "4i", 0.2419, 0, 0.1902], ["C", "4i", 0.4959, 0, 0.1955], ["P", "4i", 0.37, 0, 0.716], ["P", "4i", 0.4306, 0, 0.275], ["O", "4i", 0.0169, 0, 0.3085], ["O", "4i", 0.1808, 0, 0.6909], ["O", "4i", 0.2525, 0, 0.2795], ["O", "4i", 0.3188, 0, 0.1718], ["O", "4i", 0.3398, 0, 0.8116], ["O", "8j", 0.0511, 0.3282, 0.6665], ["O", "8j", 0.1282, 0.271, 0.5188], ["O", "8j", 0.159, 0.3296, 0.3441], ["Cl", "8j", 0.0379, 0.3053, 0.8867]], "relaxed_in": "r²SCAN+rVV10", "starting_structure": "a measured one from the Crystallography Open Database"}, "ground_state": {"method": "r²SCAN+rVV10", "program": "our DFT code", "energy_above_hull_meV_per_atom": 195, "magnetic_order": "none"}, "run_times": {"this_property": ["Our DFT code, r²SCAN+rVV10 single point with Bader charges (66 atoms, 60 k-points): 48 s on 16 vCPUs (AMD EPYC)."]}}